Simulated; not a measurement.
{"material": "amorphous SiO₂/largely crystalline HfO₂ with an oxide layer of 75% Ti and 25% Sn", "family": "dipole layers between amorphous silica and largely crystalline hafnia", "design": {"dopant": "Sn", "codopant": "Ti", "share": 75}, "added_cations_1e14_per_cm2": {"Sn": 1.81, "Ti": 5.44}, "method": "Learned potentials made this structure. NEP89 quenched the two films, and PET-MAD relaxed them, and then, with every mass set to 25 u, melted the middle of the stack at 5000 K, held it at 3200 K for 4.5 ps, cooled it to 1400 K in 9 ps and then to 100 K, and relaxed it. r²SCAN at 500 eV (PAW, Γ point, dipole correction) then relaxed it for up to 12 steps, towards 0.12 eV/Å. Atoms tagged 0 stayed where the potentials put them, and those tagged 2 moved as one body. The undoped stacks' and crystalline oxides' values were calculated beforehand in the DFT code, with the same PAW files. A threshold shift is the vacuum step of a blank, which is the same stack with a layer of HfO₂, less this stack's.", "check_against_measurements": "This method missed its check: for six elements, differences between mean shifts were 0.32 V off, where 0.25 was allowed and predicting no change gives 0.44. That supports a large change's direction, and not its size. The other quantities are unchecked. No measured shift was compared for Sn. Measured with Ti alone, in other stacks: about +0.25 V for 1 nm of its oxide (Maeng et al., Applied Physics Letters 96, 082905, 2010).", "limits": "There is no silicon channel, gate metal or fixed charge, and the layer was put at the interface by hand. The potentials have no explicit long-range electrostatics. PET-MAD's energies favour large dipoles more than r²SCAN's do, so it probably exaggerates differences between layers. The slab's free faces can set its gap. The melt's height is fixed by an assumed volume for each oxide, which the added thickness mostly repeats.", "note": "This is one small glass. Its step scatters from glass to glass by 0.6 to 1.2 V, depending on the layer, so only the mean of many is a prediction. A state's shares are as the DFT code divides it among the atoms, and another division would give other shares.", "zero_of_the_shifts": "The blank only adds HfO₂ to HfO₂, which should shift nothing, yet its vacuum step lies 0.26 ± 0.05 V from that of the stack with no layer, for an unknown cause. So the zero of these shifts is unsure by about that much, and those from the blank were mostly more negative than the measured ones. This layer's mean shift is negative from the blank and positive from the stack with no layer, so the calculation doesn't show which way it moves a threshold.", "threshold_shift_of_all_cells_V": {"mean": -0.15, "standard_error": 0.065, "cells": 123, "mean_from_the_stack_with_no_layer": 0.126}, "r2SCAN": {"vacuum_step_hafnia_less_silica_eV": -1.426, "slab_gap_eV": 2.64, "highest_filled_state_shares": {"O": 0.95, "Si": 0.0, "Hf": 0.05, "Ti": 0.0, "Sn": 0.0}, "lowest_empty_state_shares": {"O": 0.36, "Si": 0.01, "Hf": 0.04, "Ti": 0.4, "Sn": 0.18}, "threshold_shift_V": -0.269, "largest_force_left_eV_per_angstrom": 0.673, "dopants": {"Sn": {"effective_coordination_number": 4.23, "oxygen_bond_angstrom": 2.0, "share_of_its_oxygens_on_Si": 0.56, "share_of_its_oxygens_on_Hf": 0.56}, "Ti": {"effective_coordination_number": 4.3, "oxygen_bond_angstrom": 1.863, "share_of_its_oxygens_on_Si": 0.29, "share_of_its_oxygens_on_Hf": 0.62}}, "Si_O_Si_bridges": 41, "oxygens_on_one_Si": 14, "O_O_bonds": 0}, "structure_from_the_learned_potentials": {"cell_angstrom": [10.5, 10.5, 29.0], "elements": "O O O O O Si Si O O O O O O O Si O O Si O O O Si Si Si Si O O Si O O O Si O Si O O O O O O O Si O O O Si O Si O O Si Si O O Si O Si O O Si Si O O O Si O Si O O Si O Si O O O O Hf Hf O Hf Hf O O O O O O O O Hf O O Hf Hf O Hf O Hf Hf O O O Hf O Hf Hf O Hf O Hf O O O O Hf O Hf Hf O Hf O Hf O Hf O O O O O O O O O O O O O O O Hf Hf Hf O O Ti O O O Ti O O Ti O Sn O Ti O O O O Sn O O O Ti Ti O O", "tags": "000100001100000111100001011101001111100100100110101111101101001110011110211212212211111222212122211111211222112122121222111211122212112221212112111111111111111111111111", "positions_angstrom": [[8.595, 2.858, 5.192], [7.49, 2.323, 7.502], [4.572, 2.184, 7.786], [5.256, 6.712, 11.831], [8.938, 7.068, 8.443], [7.246, 3.088, 6.093], [4.482, 1.883, 6.197], [7.182, 4.684, 6.375], [6.348, 4.248, 11.076], [4.958, 10.286, 9.286], [0.291, 10.341, 7.856], [3.583, 8.041, 5.74], [9.866, 8.601, 6.15], [5.073, 6.066, 6.304], [10.054, 2.414, 5.794], [8.728, 3.695, 12.083], [2.674, 6.416, 11.782], [4.652, 1.379, 9.208], [3.15, 1.561, 9.754], [5.875, 2.416, 5.513], [7.478, 7.368, 6.341], [3.532, 6.531, 6.344], [8.811, 2.454, 8.424], [3.415, 8.186, 14.631], [6.568, 6.095, 6.878], [8.544, 3.631, 9.463], [2.653, 9.495, 10.582], [2.678, 2.04, 11.219], [2.935, 6.519, 7.864], [3.691, 5.21, 9.778], [10.207, 0.818, 5.456], [3.209, 9.513, 6.327], [1.144, 2.398, 10.917], [9.806, 9.705, 11.79], [5.727, 1.168, 15.097], [2.766, 0.852, 12.35], [8.996, 1.143, 9.318], [2.65, 5.409, 5.53], [6.499, 6.269, 8.499], [5.684, 1.998, 10.277], [4.184, 0.282, 5.952], [2.167, 3.931, 6.071], [1.155, 5.407, 9.943], [8.343, 9.506, 7.969], [10.048, 2.59, 7.404], [7.68, 6.878, 9.482], [3.771, 3.184, 11.666], [9.527, 10.202, 8.866], [8.271, 5.846, 10.557], [0.786, 3.398, 5.368], [4.013, 6.466, 10.82], [2.373, 9.769, 12.15], [9.965, 9.419, 10.186], [4.22, 7.728, 9.798], [1.223, 5.668, 11.632], [2.064, 4.099, 7.705], [3.745, 9.194, 9.419], [1.903, 7.994, 15.147], [1.741, 9.798, 5.732], [7.954, 4.307, 10.82], [8.673, 8.107, 7.174], [3.147, 9.31, 7.93], [0.079, 6.672, 12.189], [4.261, 6.81, 14.929], [5.756, 2.754, 14.546], [3.262, 2.797, 5.666], [2.335, 5.307, 8.776], [7.105, 8.096, 10.361], [0.284, 2.23, 14.076], [5.397, 3.017, 11.513], [6.439, 9.042, 13.61], [0.245, 10.005, 6.266], [3.961, 2.723, 23.742], [10.457, 2.738, 20.125], [2.178, 0.71, 18.596], [1.52, 2.722, 23.802], [8.894, 1.236, 19.697], [2.669, 4.472, 23.377], [9.169, 7.971, 21.788], [10.027, 1.558, 15.933], [0.08, 6.221, 22.278], [9.21, 9.727, 23.738], [2.562, 2.838, 20.032], [10.277, 6.188, 20.167], [7.632, 6.48, 13.047], [0.597, 10.209, 16.512], [10.002, 1.48, 17.998], [9.209, 2.726, 23.74], [6.768, 2.724, 23.795], [2.668, 0.972, 23.376], [6.449, 0.974, 21.977], [8.758, 8.623, 12.367], [7.915, 4.473, 23.369], [9.262, 4.443, 19.578], [1.519, 9.72, 23.801], [0.082, 2.723, 22.272], [9.172, 0.98, 21.784], [7.937, 5.034, 16.101], [1.318, 2.688, 18.383], [2.2, 8.519, 19.11], [0.236, 7.918, 17.681], [10.437, 10.014, 19.959], [2.668, 7.97, 23.378], [4.349, 3.369, 15.052], [3.801, 4.866, 16.325], [5.33, 6.224, 22.268], [6.444, 4.474, 21.978], [7.916, 7.973, 23.37], [2.524, 6.116, 20.301], [3.894, 1.269, 19.697], [3.921, 0.974, 21.79], [5.384, 8.06, 18.186], [6.768, 6.224, 23.794], [3.962, 9.726, 23.748], [5.769, 7.458, 16.237], [3.92, 7.978, 21.791], [1.214, 6.466, 18.809], [7.918, 0.974, 23.368], [1.197, 0.973, 21.986], [0.084, 9.721, 22.271], [5.155, 6.073, 20.164], [3.804, 4.53, 19.672], [7.941, 2.897, 19.697], [5.331, 2.723, 22.269], [5.718, 5.491, 16.725], [8.334, 5.147, 18.016], [5.082, 2.811, 20.128], [1.195, 4.474, 21.991], [1.521, 6.221, 23.808], [3.964, 6.224, 23.744], [8.496, 0.57, 15.034], [6.769, 9.724, 23.796], [0.998, 4.385, 12.676], [7.497, 10.394, 19.157], [9.166, 4.48, 21.785], [3.917, 4.478, 21.788], [9.21, 6.223, 23.749], [3.382, 3.552, 17.834], [1.197, 7.968, 21.989], [3.99, 7.651, 19.644], [5.33, 9.725, 22.272], [0.576, 4.181, 14.864], [1.296, 2.599, 16.344], [6.446, 7.975, 21.979], [0.375, 8.499, 15.922], [7.531, 6.95, 15.672], [9.427, 3.48, 16.001], [6.735, 9.449, 16.575], [6.032, 9.855, 18.356], [0.804, 9.543, 12.452], [3.296, 8.888, 13.156], [9.307, 7.033, 13.472], [4.886, 0.744, 17.909], [3.722, 0.774, 16.011], [9.299, 0.707, 12.059], [6.952, 10.223, 14.926], [2.009, 5.221, 15.603], [0.583, 4.592, 18.343], [4.28, 9.167, 15.625], [3.315, 6.153, 18.048], [10.208, 2.446, 12.223], [9.597, 8.38, 14.752], [5.896, 2.503, 12.947], [9.666, 5.64, 14.755], [0.956, 9.749, 18.528], [6.764, 7.792, 12.202], [4.845, 9.75, 20.048], [6.972, 3.591, 15.109]]}, "structure_after_r2SCAN": {"cell_angstrom": [10.5, 10.5, 29.0], "elements": "O O O O O Si Si O O O O O O O Si O O Si O O O Si Si Si Si O O Si O O O Si O Si O O O O O O O Si O O O Si O Si O O Si Si O O Si O Si O O Si Si O O O Si O Si O O Si O Si O O O O Hf Hf O Hf Hf O O O O O O O O Hf O O Hf Hf O Hf O Hf Hf O O O Hf O Hf Hf O Hf O Hf O O O O Hf O Hf Hf O Hf O Hf O Hf O O O O O O O O O O O O O O O Hf Hf Hf O O Ti O O O Ti O O Ti O Sn O Ti O O O O Sn O O O Ti Ti O O", "tags": "000100001100000111100001011101001111100100100110101111101101001110011110211212212211111222212122211111211222112122121222111211122212112221212112111111111111111111111111", "positions_angstrom": [[8.595, 2.858, 5.192], [7.49, 2.323, 7.502], [4.572, 2.184, 7.786], [5.217, 6.648, 11.86], [8.938, 7.068, 8.443], [7.246, 3.088, 6.093], [4.482, 1.883, 6.197], [7.182, 4.684, 6.375], [6.392, 4.262, 11.051], [5.013, 10.285, 9.247], [0.291, 10.341, 7.856], [3.583, 8.041, 5.74], [9.866, 8.601, 6.15], [5.073, 6.066, 6.304], [10.054, 2.414, 5.794], [8.786, 3.695, 12.084], [2.612, 6.68, 11.639], [4.697, 1.375, 9.188], [3.203, 1.555, 9.752], [5.875, 2.416, 5.513], [7.478, 7.368, 6.341], [3.532, 6.531, 6.344], [8.811, 2.454, 8.424], [3.457, 8.565, 14.731], [6.568, 6.095, 6.878], [8.585, 3.622, 9.475], [2.726, 9.491, 10.571], [2.723, 2.076, 11.188], [2.935, 6.519, 7.864], [3.651, 5.206, 9.822], [10.207, 0.818, 5.456], [3.209, 9.513, 6.327], [1.199, 2.467, 10.829], [9.805, 9.7, 11.78], [6.144, 0.949, 14.904], [2.756, 0.898, 12.318], [9.01, 1.147, 9.332], [2.65, 5.409, 5.53], [6.499, 6.269, 8.499], [5.736, 1.994, 10.256], [4.184, 0.282, 5.952], [2.167, 3.931, 6.071], [1.103, 5.555, 9.836], [8.343, 9.506, 7.969], [10.048, 2.59, 7.404], [7.687, 6.858, 9.479], [3.843, 3.179, 11.68], [9.527, 10.202, 8.866], [8.322, 5.839, 10.542], [0.786, 3.398, 5.368], [4.001, 6.52, 10.779], [2.402, 9.813, 12.115], [9.941, 9.4, 10.187], [4.328, 7.741, 9.754], [1.19, 5.895, 11.477], [2.064, 4.099, 7.705], [3.8, 9.199, 9.39], [2.01, 7.94, 15.129], [1.741, 9.798, 5.732], [7.998, 4.309, 10.816], [8.673, 8.107, 7.174], [3.147, 9.31, 7.93], [0.017, 6.834, 12.092], [4.47, 7.333, 15.084], [6.175, 2.536, 14.497], [3.262, 2.797, 5.666], [2.335, 5.307, 8.776], [7.1, 8.033, 10.418], [0.62, 2.311, 13.83], [5.461, 3.016, 11.484], [6.537, 8.705, 13.932], [0.245, 10.005, 6.266], [4.472, 2.777, 23.531], [10.939, 2.792, 19.902], [2.741, 0.744, 18.271], [2.031, 2.776, 23.592], [9.382, 1.256, 19.488], [3.18, 4.526, 23.166], [9.68, 8.025, 21.577], [10.546, 1.542, 15.706], [0.592, 6.275, 22.067], [9.721, 9.781, 23.528], [2.993, 2.846, 19.852], [10.745, 6.189, 19.951], [7.687, 6.406, 13.029], [0.869, 10.148, 16.401], [10.491, 1.59, 17.781], [9.72, 2.78, 23.53], [7.279, 2.778, 23.584], [3.179, 1.026, 23.165], [6.96, 1.028, 21.766], [8.676, 8.733, 12.423], [8.426, 4.527, 23.159], [9.715, 4.453, 19.392], [2.03, 9.774, 23.59], [0.593, 2.777, 22.061], [9.683, 1.034, 21.574], [8.383, 4.94, 15.916], [1.77, 2.737, 18.231], [2.707, 8.508, 18.811], [0.541, 7.953, 17.663], [10.986, 10.102, 19.734], [3.179, 8.024, 23.167], [4.744, 2.964, 15.24], [4.206, 4.938, 16.211], [5.842, 6.278, 22.057], [6.956, 4.528, 21.768], [8.427, 8.027, 23.159], [3.018, 6.197, 20.099], [4.355, 1.34, 19.538], [4.432, 1.028, 21.58], [5.784, 8.124, 17.856], [7.28, 6.278, 23.583], [4.473, 9.78, 23.537], [6.332, 7.545, 15.89], [4.431, 8.032, 21.58], [1.67, 6.507, 18.649], [8.429, 1.028, 23.157], [1.708, 1.027, 21.776], [0.595, 9.775, 22.061], [5.63, 6.115, 19.905], [4.272, 4.574, 19.506], [8.413, 2.892, 19.545], [5.842, 2.777, 22.058], [6.134, 5.5, 16.175], [8.725, 5.076, 17.812], [5.542, 2.867, 19.899], [1.706, 4.528, 21.78], [2.033, 6.275, 23.598], [4.475, 6.278, 23.534], [8.943, 0.668, 14.966], [7.28, 9.778, 23.585], [1.103, 4.57, 12.438], [7.942, 10.467, 18.856], [9.677, 4.534, 21.575], [4.428, 4.532, 21.577], [9.721, 6.277, 23.539], [3.832, 3.509, 17.641], [1.708, 8.022, 21.778], [4.491, 7.71, 19.438], [5.841, 9.779, 22.062], [0.935, 4.303, 14.453], [2.127, 2.126, 16.099], [6.958, 8.029, 21.768], [0.488, 8.463, 15.877], [8.136, 6.908, 15.578], [10.102, 3.504, 15.857], [7.183, 9.488, 16.369], [6.439, 9.927, 18.126], [0.822, 9.59, 12.403], [3.345, 9.011, 13.163], [9.342, 7.124, 13.494], [5.334, 0.912, 17.664], [3.937, 1.251, 16.216], [9.276, 0.709, 12.054], [7.458, 10.18, 14.734], [2.579, 5.027, 15.144], [1.085, 4.628, 18.084], [3.833, 9.87, 15.636], [3.76, 6.068, 17.829], [10.23, 2.404, 12.073], [9.754, 8.558, 14.624], [6.037, 2.512, 12.894], [10.027, 5.695, 14.593], [1.446, 9.75, 18.3], [6.742, 7.668, 12.226], [5.323, 9.803, 19.782], [7.39, 3.393, 15.032]]}, "run_times": ["melt and quench of 2 cells with the learned potential PET-MAD, 64 runs (168 atoms): 2,200 to 5,316 s each on 4 vCPUs (AMD EPYC, Intel Xeon).", "r²SCAN relaxation, 128 runs (168 atoms): 105 to 1,274 s each on 16 vCPUs (AMD EPYC, Intel Xeon).", "HSE06 single point, 4 runs (168 atoms): 670 to 1,073 s each on 16 vCPUs (AMD EPYC, Intel Xeon)."]}